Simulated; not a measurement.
{"material": "Cmcm NiB(010) on Pm-3m NdB₆(111)", "family": "joints between two conductors", "design": {"substrate": "NdB6", "film": "NiB", "fit": 1}, "method": "One abrupt interface between two stoichiometric slabs in vacuum, at 0 K, with the film strained to the substrate. Indices are on the axes of each space group's standard setting. Each crystal was relaxed beforehand in r²SCAN+rVV10 in VASP. The learned potential PET-MAD ranked its faces and endings, and with D3 chose the arrangement, and but for magnetic metals and some other magnets set the film's thinning and inner displacements and each slab's far face, which DFT holds as they are. r²SCAN+rVV10 in our DFT code (PAW, 480 eV, dipole correction) relaxed up to 6 Å on each side of the interface, and the same atoms of each slab alone, for up to three pairs of endings. The values are those of the pair with the highest work of separation less the cost of its two cuts, which is the potential's less what the bare slabs gain in DFT.", "check_against_measurements": {"summary": "The works were compared with published values for 30 pairs. The 6 pairs of solid elements, whose values rest on estimated surface energies, were 0.27 J/m² off (root mean square), but the 24 of a metal on a carbide, nitride or boride, mostly measured as liquid drops and then raised by 28% (the median by which the solid metals' calculated surface energies exceed their liquids' measured surface tensions), were 1.3 J/m² too high on average, and their differences hardly beat predicting none (1.15 against 1.26 J/m²). The work functions of 41 faces, nearly all of elements, were 0.31 eV off, and 0.11 eV too low on average. Works between other compounds, and the distance, are unchecked. About a fifth of the library was added after this comparison: most of its magnets, ordered alloys and semimetals, every crystal of over 24 atoms, and those with Pr, Nd or a noble gas.", "properties": {"work of separation": {"bar": "missed, with an error in a change of 1.18 J/m², against a bar of 0.45 and 1.44 for predicting no change", "least_change_taken_as_resolved": "1.45 J/m²"}, "contact potential": {"bar": "missed, with an error in a change of 0.41 eV, against a bar of 0.30 and 0.82 for predicting no change", "least_change_taken_as_resolved": "0.45 eV"}}}, "warnings": ["The 4f electrons of Nd are held in the core, as for a trivalent atom, by pslibrary's PAW files with an added f projector that was set by agreement with VASP.", "Nothing tests how far the two crystals would react in time, or whether this interface could be grown. Other faces, endings or oxygen contents can give very different values."], "substrate": {"formula": "NdB6", "space_group": "Pm-3m", "lattice_lengths_A": [4.124, 4.124, 4.124], "face": "(111)", "cells_in_the_ending": 1, "outer_planes_before_relaxing": "B₃, Nd at 0.5 Å, B₃ at 1.0 Å, B₃ at 2.4 Å", "on_the_relaxed_bare_face": "each element's outermost atom lies at a depth of 0.0 Å for B and 0.5 Å for Nd", "bare_work_function_eV": 4.14}, "film": {"formula": "NiB", "space_group": "Cmcm", "lattice_lengths_A": [2.908, 7.304, 2.959], "face": "(010)", "cells_in_the_ending": 1, "outer_planes_before_relaxing": "Ni, B at 0.6 Å, B at 1.6 Å, Ni at 2.1 Å", "on_the_relaxed_bare_face": "each element's outermost atom lies at a depth of 0.0 Å for Ni and 0.4 Å for B", "note": "The lattice lengths are the unstrained crystal's, and the bare levels the strained film's.", "bare_work_function_eV": 5.14}, "fit": "10 cells of NiB(010) on 3 of NdB₆(111), with [100] along [10-1], in 88.4 Å² and 225 atoms; the film is strained by +2.4% and +0.3% in the plane and −0.7% along its normal", "values": {"work_of_separation_J_per_m2": 2.08, "shortest_distance_across_A": 1.86, "contact_potential_eV": 1.0}, "standard_errors": {}, "definitions": {"work_of_separation_J_per_m2": "The energy to part the interface into two relaxed slabs, with the film still strained.", "shortest_distance_across_A": "The shortest distance between an atom of the substrate and one of the film.", "contact_potential_eV": "The film's work function less the substrate's, on the bare faces that join."}, "search": ["the learned potential PET-MAD, with D3's dispersion, relaxed 32 placings, and has a work of separation of 2.12 J/m² for this one", "NdB₆ ends, before relaxing and in one cell of its face, in B₃, Nd at 0.5 Å, B₃ at 1.0 Å, B₃ at 2.4 Å", "NiB ends, before relaxing and in one cell of its face, in Ni, B at 0.6 Å, B at 1.6 Å, Ni at 2.1 Å", "the potential has no spin, and was given La in place of Nd"], "other_endings": [], "bonding": "shortest distance across 1.86 Å (B–B, the film's atom first); contacts within 1.17 times their covalent radii and 0.7 Å of both atoms' shortest: B–B 5.7 per nm² at 1.86–1.95 Å, Ni–B 18.1 per nm² at 2.00–2.42 Å, B–Nd 4.5 per nm² at 2.94–3.25 Å, Ni–Nd 2.3 per nm² at 3.08–3.09 Å", "structure": {"cell_A": [[5.833, 0.0, 0.0], [-2.916, 15.153, 0.0], [0.0, 0.0, 34.56]], "symbols": "B B B Nd B B B B B B Nd B B B B B B Nd B B B B B B Nd B B B B B B Nd B B B B B B Nd B B B B B B Nd B B B B B B Nd B B B B B B Nd B B B B B B Nd B B B B B B Nd B B B B B B Nd B B B B B B Nd B B B B B B Nd B B B B B B Nd B B B Ni B B Ni Ni B B Ni Ni B B Ni Ni B B Ni Ni B B Ni Ni B B Ni Ni B B Ni Ni B B Ni Ni B B Ni Ni B B Ni Ni B B Ni Ni B B Ni Ni B B Ni Ni B B Ni Ni B B Ni Ni B B Ni Ni B B Ni Ni B B Ni Ni B B Ni Ni B B Ni Ni B B Ni Ni B B Ni Ni B B Ni Ni B B Ni Ni B B Ni Ni B B Ni Ni B B Ni Ni B B Ni Ni B B Ni Ni B B Ni", "substrate_atoms": 105, "positions_from_the_learned_potential_A": [[5.03, 0.46, 6.62], [2.92, 4.12, 6.62], [0.81, 0.46, 6.62], [-0.01, 3.37, 7.03], [3.78, 1.19, 7.36], [2.92, 2.67, 7.36], [2.06, 1.19, 7.36], [2.05, 2.19, 8.84], [2.92, 0.69, 8.85], [3.78, 2.18, 8.84], [2.92, 5.05, 9.4], [0.88, 2.86, 9.82], [-0.0, 4.38, 9.82], [4.95, 2.86, 9.82], [4.96, 3.87, 11.27], [0.0, 2.36, 11.27], [0.87, 3.87, 11.26], [2.92, 1.68, 11.78], [3.79, 4.58, 12.26], [-0.0, 1.0, 12.21], [2.03, 4.58, 12.26], [4.96, 0.51, 13.62], [2.91, 4.07, 13.67], [0.87, 0.51, 13.62], [0.0, 3.37, 14.32], [3.78, 1.2, 14.56], [2.91, 2.71, 14.61], [2.05, 1.2, 14.56], [2.03, 2.17, 16.02], [2.91, 0.7, 15.98], [3.79, 2.17, 16.02], [0.0, 0.01, 16.35], [0.83, 2.69, 17.07], [-0.0, 4.28, 17.37], [4.99, 2.68, 17.07], [2.11, 5.51, 6.62], [0.0, 9.17, 6.62], [3.72, 5.52, 6.62], [2.91, 8.42, 7.03], [0.86, 6.24, 7.36], [0.0, 7.72, 7.36], [-0.86, 6.24, 7.36], [-0.87, 7.24, 8.84], [-0.0, 5.74, 8.85], [0.86, 7.24, 8.84], [0.0, 10.1, 9.4], [3.79, 7.91, 9.82], [2.91, 9.43, 9.82], [2.04, 7.91, 9.82], [2.04, 8.92, 11.27], [2.92, 7.41, 11.27], [3.79, 8.92, 11.26], [-0.0, 6.73, 11.78], [0.87, 9.58, 12.28], [2.91, 6.09, 12.28], [-0.88, 9.58, 12.28], [2.03, 5.58, 13.72], [-0.0, 9.07, 13.74], [3.8, 5.57, 13.72], [2.92, 8.39, 14.47], [0.87, 6.21, 14.78], [-0.0, 7.73, 14.79], [-0.88, 6.21, 14.78], [-0.89, 7.21, 16.25], [-0.0, 5.67, 16.27], [0.88, 7.2, 16.25], [2.92, 4.94, 16.45], [3.79, 7.92, 17.31], [2.91, 9.57, 17.37], [2.03, 7.92, 17.31], [-0.8, 10.57, 6.62], [2.92, 14.23, 6.62], [0.81, 10.57, 6.62], [-0.01, 13.47, 7.03], [-2.06, 11.29, 7.36], [2.92, 12.77, 7.36], [2.06, 11.29, 7.36], [2.05, 12.29, 8.84], [2.92, 10.79, 8.85], [-2.05, 12.29, 8.84], [-2.91, 15.15, 9.4], [0.88, 12.97, 9.82], [-0.0, 14.48, 9.82], [-0.88, 12.97, 9.82], [-0.87, 13.97, 11.27], [0.0, 12.46, 11.27], [0.87, 13.97, 11.26], [2.92, 11.79, 11.78], [-2.05, 14.64, 12.22], [-0.0, 11.1, 12.27], [2.04, 14.64, 12.22], [-0.88, 10.59, 13.7], [2.92, 14.14, 13.64], [0.88, 10.59, 13.7], [0.01, 13.47, 14.27], [-2.04, 11.28, 14.69], [2.91, 12.79, 14.63], [2.04, 11.28, 14.69], [2.04, 12.34, 16.12], [2.92, 10.81, 16.15], [-2.04, 12.34, 16.12], [-0.0, 10.25, 16.46], [0.88, 13.13, 17.05], [-0.01, 14.57, 16.97], [-0.89, 13.13, 17.05], [1.46, 13.7, 27.94], [2.91, 12.18, 27.54], [2.91, 13.7, 26.53], [-1.46, 12.18, 25.92], [2.91, 13.69, 24.44], [-1.46, 12.18, 23.89], [-1.48, 13.7, 22.91], [2.91, 12.18, 22.34], [1.52, 13.69, 20.89], [2.91, 12.19, 20.14], [2.91, 13.76, 19.25], [-1.34, 12.14, 18.85], [1.46, 10.66, 27.94], [2.91, 9.15, 27.54], [2.91, 10.66, 26.53], [-1.46, 9.15, 25.92], [2.91, 10.66, 24.44], [-1.46, 9.15, 23.89], [-1.48, 10.67, 22.91], [2.91, 9.15, 22.36], [1.51, 10.64, 20.86], [2.91, 9.1, 20.26], [2.91, 10.57, 19.18], [-1.36, 9.14, 18.83], [1.46, 7.63, 27.94], [2.91, 6.12, 27.54], [2.91, 7.63, 26.53], [4.37, 6.12, 25.92], [2.91, 7.63, 24.44], [4.37, 6.12, 23.89], [4.36, 7.63, 22.92], [2.91, 6.11, 22.35], [1.51, 7.65, 20.89], [2.91, 6.21, 20.23], [2.91, 7.64, 19.01], [4.45, 6.25, 18.82], [1.46, 4.6, 27.94], [2.91, 3.09, 27.54], [2.91, 4.6, 26.53], [4.37, 3.09, 25.92], [2.91, 4.6, 24.44], [4.37, 3.09, 23.89], [4.37, 4.6, 22.91], [2.91, 3.07, 22.34], [1.42, 4.61, 20.87], [2.91, 3.1, 20.32], [2.91, 4.73, 19.38], [4.23, 3.3, 18.8], [1.46, 1.57, 27.94], [2.91, 0.06, 27.54], [2.91, 1.57, 26.53], [4.37, 0.06, 25.92], [2.91, 1.57, 24.44], [4.37, 0.06, 23.89], [4.38, 1.57, 22.86], [2.91, 0.08, 22.33], [1.34, 1.55, 20.72], [2.91, 0.09, 20.28], [2.91, 1.59, 19.37], [1.19, 14.8, 18.65], [-1.46, 13.7, 27.94], [-0.0, 12.18, 27.54], [-0.0, 13.7, 26.53], [1.45, 12.18, 25.92], [-0.01, 13.69, 24.44], [1.45, 12.18, 23.89], [1.47, 13.7, 22.91], [-0.01, 12.17, 22.39], [-1.53, 13.69, 20.89], [-0.01, 12.09, 20.41], [-0.01, 13.58, 19.59], [1.33, 12.14, 18.84], [-1.46, 10.66, 27.94], [-0.0, 9.15, 27.54], [-0.0, 10.66, 26.53], [1.45, 9.15, 25.92], [-0.01, 10.66, 24.44], [1.45, 9.15, 23.89], [1.46, 10.67, 22.91], [-0.01, 9.16, 22.38], [-1.52, 10.64, 20.86], [-0.0, 9.15, 20.38], [-0.01, 10.63, 19.39], [1.36, 9.15, 18.83], [-1.46, 7.63, 27.94], [-0.0, 6.12, 27.54], [-0.0, 7.63, 26.53], [1.45, 6.12, 25.92], [-0.01, 7.63, 24.44], [1.45, 6.12, 23.89], [1.46, 7.63, 22.92], [-0.01, 6.11, 22.36], [4.31, 7.65, 20.9], [-0.01, 6.12, 20.31], [-0.01, 7.66, 19.48], [1.37, 6.25, 18.82], [4.37, 4.6, 27.94], [-0.0, 3.09, 27.54], [-0.0, 4.6, 26.53], [1.45, 3.09, 25.92], [-0.01, 4.6, 24.44], [1.45, 3.09, 23.89], [1.45, 4.6, 22.91], [-0.01, 3.05, 22.32], [4.4, 4.61, 20.87], [-0.0, 3.07, 20.16], [-0.01, 4.63, 19.23], [1.6, 3.3, 18.8], [4.37, 1.57, 27.94], [-0.0, 0.06, 27.54], [-0.0, 1.57, 26.53], [1.45, 0.06, 25.92], [-0.01, 1.57, 24.44], [1.45, 0.06, 23.89], [1.44, 1.57, 22.86], [-0.01, 0.09, 22.39], [4.49, 1.55, 20.72], [-0.0, 0.33, 19.38], [-0.0, 1.87, 18.57], [-1.19, 14.81, 18.66]], "relaxed_positions_A": [[5.03, 0.46, 6.62], [2.92, 4.12, 6.62], [0.81, 0.46, 6.62], [-0.01, 3.37, 7.03], [3.78, 1.19, 7.36], [2.92, 2.67, 7.36], [2.06, 1.19, 7.36], [2.05, 2.19, 8.84], [2.92, 0.69, 8.85], [3.78, 2.18, 8.84], [2.92, 5.05, 9.4], [0.88, 2.86, 9.82], [-0.0, 4.38, 9.82], [4.95, 2.86, 9.82], [4.96, 3.87, 11.27], [0.0, 2.36, 11.27], [0.87, 3.87, 11.26], [2.92, 1.68, 11.78], [3.8, 4.57, 12.23], [-0.0, 1.0, 12.18], [2.03, 4.57, 12.23], [4.96, 0.51, 13.6], [2.91, 4.07, 13.64], [0.87, 0.51, 13.6], [-0.0, 3.35, 14.23], [3.78, 1.2, 14.51], [2.91, 2.72, 14.56], [2.05, 1.2, 14.52], [2.02, 2.19, 15.97], [2.91, 0.71, 15.94], [3.8, 2.19, 15.97], [-0.0, -0.01, 16.3], [0.83, 2.72, 17.0], [-0.0, 4.33, 17.35], [5.0, 2.72, 17.0], [2.11, 5.51, 6.62], [0.0, 9.17, 6.62], [3.72, 5.52, 6.62], [2.91, 8.42, 7.03], [0.86, 6.24, 7.36], [0.0, 7.72, 7.36], [-0.86, 6.24, 7.36], [-0.87, 7.24, 8.84], [-0.0, 5.74, 8.85], [0.86, 7.24, 8.84], [0.0, 10.1, 9.4], [3.79, 7.91, 9.82], [2.91, 9.43, 9.82], [2.04, 7.91, 9.82], [2.04, 8.92, 11.27], [2.92, 7.41, 11.27], [3.79, 8.92, 11.26], [0.0, 6.73, 11.78], [0.88, 9.58, 12.26], [2.92, 6.09, 12.25], [-0.88, 9.58, 12.26], [2.03, 5.58, 13.69], [-0.0, 9.06, 13.71], [3.8, 5.58, 13.69], [2.91, 8.38, 14.41], [0.88, 6.2, 14.73], [-0.0, 7.74, 14.75], [-0.88, 6.2, 14.74], [-0.9, 7.21, 16.21], [-0.0, 5.67, 16.23], [0.89, 7.21, 16.21], [2.91, 4.96, 16.43], [3.78, 7.93, 17.24], [2.91, 9.54, 17.28], [2.04, 7.93, 17.24], [-0.8, 10.57, 6.62], [2.92, 14.23, 6.62], [0.81, 10.57, 6.62], [-0.01, 13.47, 7.03], [-2.06, 11.29, 7.36], [2.92, 12.77, 7.36], [2.06, 11.29, 7.36], [2.05, 12.29, 8.84], [2.92, 10.79, 8.85], [-2.05, 12.29, 8.84], [-2.91, 15.15, 9.4], [0.88, 12.97, 9.82], [-0.0, 14.48, 9.82], [-0.88, 12.97, 9.82], [-0.87, 13.97, 11.27], [0.0, 12.46, 11.27], [0.87, 13.97, 11.26], [2.92, 11.79, 11.78], [-2.05, 14.64, 12.2], [0.0, 11.1, 12.24], [2.04, 14.64, 12.2], [-0.88, 10.6, 13.68], [2.91, 14.13, 13.62], [0.88, 10.6, 13.68], [-0.0, 13.49, 14.22], [-2.03, 11.28, 14.66], [2.92, 12.79, 14.58], [2.03, 11.28, 14.66], [2.04, 12.36, 16.07], [2.91, 10.81, 16.12], [-2.05, 12.36, 16.07], [-0.0, 10.32, 16.45], [0.88, 13.13, 17.01], [-0.0, 14.58, 16.95], [-0.88, 13.13, 17.02], [1.46, 13.66, 27.95], [2.91, 12.15, 27.54], [2.91, 13.66, 26.54], [-1.46, 12.15, 25.93], [2.91, 13.66, 24.45], [-1.46, 12.15, 23.89], [-1.47, 13.67, 22.92], [2.91, 12.14, 22.34], [1.52, 13.65, 20.9], [2.91, 12.2, 20.1], [2.91, 13.81, 19.28], [-1.32, 12.14, 18.82], [1.46, 10.63, 27.95], [2.91, 9.12, 27.54], [2.91, 10.63, 26.54], [-1.46, 9.12, 25.93], [2.91, 10.63, 24.45], [-1.46, 9.12, 23.89], [-1.47, 10.63, 22.92], [2.91, 9.13, 22.34], [1.52, 10.62, 20.85], [2.91, 9.11, 20.23], [2.91, 10.59, 19.15], [-1.37, 9.14, 18.78], [1.46, 7.6, 27.95], [2.91, 6.09, 27.54], [2.91, 7.6, 26.54], [4.37, 6.09, 25.93], [2.91, 7.6, 24.45], [4.37, 6.09, 23.89], [4.36, 7.6, 22.91], [2.91, 6.08, 22.32], [1.52, 7.63, 20.88], [2.91, 6.18, 20.2], [2.91, 7.62, 18.95], [4.45, 6.21, 18.79], [1.46, 4.57, 27.95], [2.91, 3.06, 27.54], [2.91, 4.57, 26.54], [4.37, 3.06, 25.93], [2.91, 4.57, 24.45], [4.37, 3.06, 23.89], [4.38, 4.57, 22.91], [2.91, 3.06, 22.34], [1.41, 4.57, 20.86], [2.91, 3.07, 20.31], [2.91, 4.68, 19.37], [4.2, 3.24, 18.76], [1.46, 1.54, 27.95], [2.91, 0.03, 27.54], [2.91, 1.54, 26.54], [4.37, 0.03, 25.93], [2.91, 1.54, 24.45], [4.37, 0.03, 23.89], [4.38, 1.54, 22.87], [2.91, 0.05, 22.33], [1.36, 1.53, 20.74], [2.91, 0.06, 20.31], [2.91, 1.55, 19.32], [1.16, 14.8, 18.66], [-1.46, 13.66, 27.95], [-0.0, 12.15, 27.54], [-0.0, 13.66, 26.54], [1.45, 12.15, 25.93], [-0.01, 13.66, 24.45], [1.45, 12.15, 23.89], [1.46, 13.67, 22.92], [-0.0, 12.13, 22.39], [-1.52, 13.65, 20.9], [-0.0, 12.05, 20.42], [-0.0, 13.55, 19.59], [1.32, 12.14, 18.82], [-1.46, 10.63, 27.95], [-0.0, 9.12, 27.54], [-0.0, 10.63, 26.54], [1.45, 9.12, 25.93], [-0.01, 10.63, 24.45], [1.45, 9.12, 23.89], [1.46, 10.63, 22.92], [-0.0, 9.12, 22.36], [-1.52, 10.62, 20.85], [-0.0, 9.14, 20.34], [-0.0, 10.62, 19.37], [1.36, 9.13, 18.78], [-1.46, 7.6, 27.95], [-0.0, 6.09, 27.54], [-0.0, 7.6, 26.54], [1.45, 6.09, 25.93], [-0.01, 7.6, 24.45], [1.45, 6.09, 23.89], [1.46, 7.6, 22.91], [-0.0, 6.09, 22.34], [4.3, 7.63, 20.87], [-0.01, 6.09, 20.3], [-0.0, 7.64, 19.44], [1.37, 6.21, 18.79], [4.37, 4.57, 27.95], [-0.0, 3.06, 27.54], [-0.0, 4.57, 26.54], [1.45, 3.06, 25.93], [-0.01, 4.57, 24.45], [1.45, 3.06, 23.89], [1.45, 4.57, 22.91], [-0.01, 3.03, 22.31], [4.41, 4.57, 20.86], [-0.01, 3.05, 20.12], [-0.01, 4.6, 19.19], [1.62, 3.24, 18.76], [4.37, 1.54, 27.95], [-0.0, 0.03, 27.54], [-0.0, 1.54, 26.54], [1.45, 0.03, 25.93], [-0.01, 1.54, 24.45], [1.45, 0.03, 23.89], [1.44, 1.54, 22.87], [-0.0, 0.04, 22.39], [4.46, 1.52, 20.74], [-0.0, 0.39, 19.21], [-0.01, 1.9, 18.46], [-1.17, 14.8, 18.66]], "largest_force_eV_per_A": 0.025}, "run_times": ["structure search with the learned potential PET-MAD and D3 (225 atoms): 408 s on 16 vCPUs (AMD EPYC).", "r²SCAN+rVV10 relaxation of a slab in our DFT code, 3 runs (105 to 225 atoms): 135 to 948 s each on 16 vCPUs (Intel Xeon).", "r²SCAN+rVV10 single point of a slab in our DFT code, 3 runs (105 to 225 atoms): 86 to 310 s each on 16 vCPUs (Intel Xeon)."]}